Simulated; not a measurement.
{"formula": "ScCuGe", "space_group": "P-62m", "property": "surface energy and work function", "of": {"face": "(1 1 -2 1)", "terminations": ["2 Ge, with 2 Sc at 0.18 Å beneath it as cut", "CuGe, with Sc at 0.38 Å beneath it as cut"]}, "method": {"name": "r²SCAN on a slab", "program": "dft", "known_error": "In our r²SCAN tests, work functions were 0.2 eV too low on average and up to 0.7 (37 faces of 16 crystals), and five elements' mean surface energies within 21% of measurement; compounds' are untested."}, "notes": ["The surface stress is rough: in our test on one face of a metal, it went from 0.8 to 1.9 N/m with the mesh and the thickness.", "The cut breaks 15.6 Sc–Cu (2.92 to 3.12 Å), 12.1 Sc–Ge (2.77 to 2.78 Å), 8.7 Cu–Ge (2.51 to 2.53 Å), 6.9 Sc–Sc (3.35 Å) and 3.5 Cu–Cu (2.73 Å) bonds per nm², for the two new faces together.", "The slab's two sides differ, so its energy and stress are their means, and any pair of numbers is in the order of the terminations.", "The slab is bare and stoichiometric. A learned potential (PET-OMat) chose its cut and starting positions, from which r²SCAN relaxed it, with its middle held. A reconstruction may have been missed, and no other thickness was tried."], "structure": {"cell": {"a": 6.498, "c": 3.962}, "sites": [["Sc", "3f", 0.4279, 0, 0], ["Cu", "3g", 0.7573, 0, 0.5], ["Ge", "1a", 0, 0, 0], ["Ge", "2d", "1/3", "2/3", 0.5]], "relaxed_in": "r²SCAN", "starting_structure": "a calculated one from the Materials Project", "slab": {"atoms": 45, "thickness_A": 12.6, "surface_cell": {"a": 7.61, "b": 7.61, "gamma": 95.4}}}, "values": {"mean_surface_energy_J_per_m2": 1.48, "work_function_eV": [4.28, 3.92], "mean_tensile_surface_stress_averaged_over_directions_N_per_m": 0.9, "outer_atoms_move_out_from_slab_middle_A": [{"Ge": 0.09}, {"Ge": -0.05, "Cu": -0.3}]}, "ground_state": {"method": "r²SCAN", "program": "dft", "energy_above_hull_meV_per_atom": 0, "magnetic_order": "none"}, "run_times": {"this_property": ["The learned potential PET-OMat, first guess at the structure, which DFT may not use (9 atoms): 7 s on 4 vCPUs (Intel Xeon).", "The learned potential PET-OMat, screening and relaxations of candidate slabs, 3 runs (at most 112 atoms): from 24 s (1 face) to 3.1 min (11 faces) on 16 vCPUs, summing to 5.1 min.", "r²SCAN relaxation in a fixed cell, 4 runs (cell with vacuum): from 25 s (27 atoms, 36 k-points, 5 steps) to 2.0 min (54 atoms, 25 k-points, 6 steps) on 16 vCPUs (AMD EPYC), summing to 5.5 min.", "r²SCAN single point, 5 runs: from 27 s (27 atoms, 81 k-points, cell with vacuum) to 2.7 min (54 atoms, 64 k-points, cell with vacuum) on 16 vCPUs (AMD EPYC), summing to 7.0 min.", "r²SCAN single point, 3 runs (9 atoms): from 43 s (1,377 k-points) to 2.5 min (1,664 k-points) on 4 vCPUs (AMD EPYC), summing to 5.3 min.", "Together these used 5.1 vCPU-hours.", "These runs were for 4 cuts of its faces together."]}}